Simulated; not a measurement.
{"film": "amorphous In–Ga oxide (In:Ga = 1:5)", "defect": "an oxygen vacancy", "method": "Plane-wave PAW DFT in VASP 6.6.1, with the potentials In_d, Ga_d_GW, Zn, O and H, at 450 eV, in a periodic amorphous cell of about 72 metal atoms, made self-consistent at the one k-point (¼, ¼, ¼). Each run begins with a rough one in PBEsol, which in a charged cell gives a BRMIX warning, as it starts from neutral atoms. Every run is a single point at a structure that r²SCAN relaxed in our DFT code, in a cell that a learned potential had quenched. A defect's structure is a minimum from a search about one site. It needn't be the lowest there, nor its charge the stable one. The cell has one defect for about 100 O, and a uniform background cancels any charge. Its O are matched to the perfect film's by the least movement, which also names any vacant site, and a distance from the defect is from the nearest of that site and its H. r²SCAN and LAK are meta-GGAs, and HSE06 is a screened hybrid. A quadrupole coupling, as NMR sees it, is C_Q = eQV_zz/h, where V_zz is the largest principal value in size of the electric field gradient at the nucleus, with the atoms at rest and no spin. η is that tensor's asymmetry, from 0 to 1, and near 1 the sign of C_Q means little. Q is 2.85783 for ²H, −25.58 for ¹⁷O, 772 for ¹¹⁵In, 107 for ⁷¹Ga and 122 for ⁶⁷Zn, in mb (Pyykkö, Mol. Phys. 116, 1328, 2018), the last good to 8%. The cores are frozen, so their polarisation is left out. The atoms described are any H, any hydroxyl's O, the nearest metal to any H on metal and, where electrons are trapped, the nearby metal or pair of metals whose spheres gain most s electrons in r²SCAN. Beside an H, those must also match the metals that hold the electrons in our DFT code. If that leaves no O or no metal, the most changed one is added, which is that within 4 Å whose 1s level the defect moves most, up or down. In, Ga and Zn count as bonded to O within 2.65, 2.35 and 2.5 Å, and to H within 2.45, 2.2 and 2.25, and H to O within 1.3.", "film's_making": "The film is modelled by 8 cubic, periodic and stoichiometric cells of 180 atoms, with no surface and no hydrogen of their own. A learned potential cooled each from a melt, at 10 K/ps from 1,900 to 700 K, at no pressure. r²SCAN relaxed the cells to zero pressure, though a cube keeps a shear stress of about 1 GPa, and aged them: it put a vacancy (neutral, and +2) or a proton at each O, or a hydride beside each metal atom, relaxed, undid that and relaxed again, and kept any form that was over 0.04 eV lower with no O–O or metal–metal bond. A wider search can still find lower ones. A sputtered or ALD film isn't made so, and its structure may differ.", "known_errors": "Against PySCF's r²SCAN with all electrons in 11 small molecules, the gradients at In, Ga and Zn were on average 10 to 12% too small with the usual potentials, and 2 to 4% with semicore ones, which free the next s and p shells. With either they were about 4% too small at O, and 3% too large at H. In four cells of amorphous InGaZnO₄, semicore potentials raised In's by 10%, Ga's by 9% and Zn's by 4%. No value here is corrected for that. In five defects' cells with the usual potentials, a cutoff of 600 eV or four k-points moved an element's in r²SCAN by under 1% on average. No larger cell was tried, and no second code has repeated a film.", "lab_check": "Against seven measured couplings of Zn, Ga and O in crystalline oxides and hydroxides, r²SCAN's median miss was 20%, which misses our bar of 15%, LAK's 20% and HSE06's 18%. r²SCAN's were 20 to 26% too small at three Ga, 43% at the one Zn, and up to 17% too large at three O. With semicore potentials, which we tried afterwards, its median miss was 18%. We found none at In or H, or in a film.", "series": "Quadrupole couplings: oxygen vacancies in amorphous In–Ga oxide (In:Ga = 1:5)", "cell": {"name": "cell 7, site 85", "atoms_with_no_defect": "In12 Ga60 O108", "side_Å": 12.94, "film's_density_g/cm³": 5.5}, "charge": "0", "metals_about_the_vacant_site_in_the_perfect_film": "InGa2", "atoms_within_4_Å_of_the_defect_or_described_below,_by_their_numbers_in_this_cell,_xyz_in_Å": "the vacant site: 0.00 0.00 0.00; In 2: 0.67 1.14 1.23; Ga 65: -1.74 0.41 0.38; O 140: 2.53 0.72 0.21; O 162: -1.61 1.66 -1.68; O 160: -1.62 -2.37 0.88; Ga 56: 2.50 0.60 -1.60; O 103: -2.88 -0.46 -0.90; O 141: -0.65 -2.66 -1.37; Ga 38: 0.06 -3.05 0.36; O 166: 0.79 3.03 0.24; O 127: -1.90 2.27 1.06; O 75: 1.87 -2.68 0.28; O 143: 1.37 1.60 -2.62; O 115: -0.38 0.49 3.31; O 152: -3.05 -0.20 1.74; Ga 13: -2.49 -2.33 -0.91; O 112: 2.65 -1.16 -2.16; Ga 49: -0.34 2.12 -2.98; O 157: 0.44 -2.94 2.52; Ga 28: -3.11 0.75 -2.31", "nuclei": [{"nucleus": "¹⁷O of atom 127", "is": "the most changed O within 4 Å", "neighbours_(and_how_many_O_each_metal_has)": "Ga at 1.84 Å (4 O), Ga at 1.98 Å (3 O), In at 2.22 Å (6 O)", "from_the_defect_Å": 3.14, "in_the_perfect_film": "Ga at 1.89 Å (4 O), Ga at 1.95 Å (5 O), In at 2.31 Å (6 O), In at 2.57 Å (6 O)", "moved_from_there_Å": 0.34, "in_the_perfect_film_in_r²SCAN": {"C_Q_MHz": -4.95, "η": 0.33}, "C_Q_MHz": {"r²SCAN": -4.95, "LAK": -4.76, "HSE06": -5.09}, "η": {"r²SCAN": 0.83, "LAK": 0.78, "HSE06": 0.87}}, {"nucleus": "⁷¹Ga of atom 65", "is": "a metal with a share of the trapped electrons", "neighbours": "O at 1.93, 1.98 and 1.98 Å; nearest metal In at 2.66 Å", "from_the_defect_Å": 1.83, "in_the_perfect_film": "O at 1.87, 1.88, 1.95, 1.99 and 2.12 Å; nearest metal Ga at 2.87 Å", "moved_from_there_Å": 0.29, "s_electrons_gained_in_r²SCAN": 0.13, "in_the_perfect_film_in_r²SCAN": {"C_Q_MHz": 23.1, "η": 0.53}, "C_Q_MHz": {"r²SCAN": 23.6, "LAK": -24.6, "HSE06": -24.1}, "η": {"r²SCAN": 0.98, "LAK": 0.99, "HSE06": 0.98}}, {"nucleus": "¹¹⁵In of atom 2", "is": "a metal with a share of the trapped electrons", "neighbours": "O at 2.14, 2.16, 2.29 and 2.41 Å; nearest metal Ga at 2.66 Å", "from_the_defect_Å": 1.81, "in_the_perfect_film": "O at 2.12, 2.12, 2.14, 2.16, 2.18 and 2.57 Å; nearest metal Ga at 2.98 Å", "moved_from_there_Å": 0.35, "s_electrons_gained_in_r²SCAN": 0.12, "in_the_perfect_film_in_r²SCAN": {"C_Q_MHz": 225, "η": 0.27}, "C_Q_MHz": {"r²SCAN": -306, "LAK": -312, "HSE06": -326}, "η": {"r²SCAN": 0.34, "LAK": 0.33, "HSE06": 0.33}}], "other_atoms_within_4_Å": {"columns": "the atom (and its neighbours), its distance from the defect in Å, C_Q in MHz in the perfect film in r²SCAN, the same here in r²SCAN, LAK and HSE06, and η here in r²SCAN", "rows": ["O 140 (InGa2) 2.64 5.67 6.31 5.96 6.46 0.33", "O 162 (InGa2, was InGa3) 2.86 3.14 2.98 2.80 3.11 0.35", "O 160 (Ga3) 3.00 4.68 4.27 4.03 4.44 0.71", "Ga 56 (4 O) 3.02 -16.5 25.1 25.2 26.0 0.40", "O 103 (Ga3) 3.06 5.05 5.16 4.80 5.39 0.29", "O 141 (Ga3) 3.06 4.72 4.56 4.10 4.81 0.74", "Ga 38 (5 O) 3.07 -25.5 -22.4 -22.5 -23.2 0.63", "O 166 (In2Ga) 3.14 -3.37 -3.85 -3.71 -3.91 0.50", "O 75 (Ga3) 3.28 5.37 5.51 5.13 5.71 0.13", "O 143 (Ga3) 3.36 6.71 5.93 5.61 6.09 0.60", "O 115 (In3Ga) 3.36 -2.19 -2.24 -2.23 2.28 0.97", "O 152 (Ga3) 3.52 6.51 5.87 5.60 6.00 0.67", "Ga 13 (5 O) 3.53 10.8 10.2 10.2 10.5 0.54", "O 112 (Ga3) 3.61 5.35 5.49 5.15 5.67 0.50", "Ga 49 (4 O) 3.67 21.9 19.2 19.1 19.9 0.93", "O 157 (InGa3) 3.89 -2.40 -2.44 -2.31 -2.57 0.28", "Ga 28 (4 O) 3.95 21.7 17.0 17.0 17.5 0.86"]}, "run_times": ["r²SCAN ground state, with core levels and field gradients, in VASP, 2 runs (179 to 180 atoms): 564 to 568 s each on 16 vCPUs (Intel Xeon).", "LAK ground state, with core levels and field gradients, in VASP (179 atoms): 975 s on 16 vCPUs (AMD EPYC).", "HSE06 ground state, with core levels and field gradients, in VASP (179 atoms): 3,757 s on 16 vCPUs (AMD EPYC)."]}